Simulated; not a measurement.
{"material": "amorphous SiO₂/largely crystalline HfO₂ with an oxide layer of 50% Gd and 50% Ge", "family": "dipole layers between amorphous silica and largely crystalline hafnia", "design": {"dopant": "Ge", "codopant": "Gd", "share": 50}, "added_cations_1e14_per_cm2": {"Gd": 3.63, "Ge": 3.63}, "method": "Learned potentials made this structure. NEP89 quenched the two films, and PET-MAD relaxed them, and then, with every mass set to 25 u, melted the middle of the stack at 5000 K, held it at 3200 K for 4.5 ps, cooled it to 1400 K in 9 ps and then to 100 K, and relaxed it. r²SCAN in VASP at 420 eV (PAW, Γ point, dipole correction) then relaxed it for up to 12 steps, towards 0.12 eV/Å. Atoms tagged 0 stayed where the potentials put them, and those tagged 2 moved as one body. A threshold shift is the vacuum step of a blank, which is the same stack with a layer of HfO₂, less this stack's. The learned potential is poor for open 4f shells, so it melted Y in place of Gd, and only the DFT relaxation tells the two apart. There Gd is trivalent, with its 4f electrons held in the core, so their levels are left out of the gap. Our DFT code has no PAW file of Eu, Gd or Yb with 4f in the core, so VASP calculated these cells. The undoped ones are our DFT code's.", "check_against_measurements": "This method missed its check: for six elements, differences between mean shifts were 0.32 V off, where 0.25 was allowed and predicting no change gives 0.44. That supports a large change's direction, and not its size. The other quantities are unchecked. Measured with Gd alone, in other stacks: about −0.35 V from a cap of unknown dose, though +0.11 V without the gate's silicon overlayer (Caraveo-Frescas et al., Applied Physics Letters, 2012). No measured shift was compared for Ge.", "limits": "There is no silicon channel, gate metal or fixed charge, and the layer was put at the interface by hand. The potentials have no explicit long-range electrostatics. PET-MAD's energies favour large dipoles more than r²SCAN's do, so it probably exaggerates differences between layers. The slab's free faces can set its gap. The melt's height is fixed by an assumed volume for each oxide, which the added thickness mostly repeats.", "note": "This is one small glass. Its step scatters from glass to glass by 0.6 to 1.2 V, depending on the layer, so only the mean of many is a prediction. A state's shares are of its weight inside VASP's PAW spheres, and another division would give other shares.", "zero_of_the_shifts": "The blank only adds HfO₂ to HfO₂, which should shift nothing, yet its vacuum step lies 0.26 ± 0.05 V from that of the stack with no layer, for an unknown cause. So the zero of these shifts is unsure by about that much, and those from the blank were mostly more negative than the measured ones.", "threshold_shift_of_all_cells_V": {"mean": -0.28, "standard_error": 0.069, "cells": 125, "mean_from_the_stack_with_no_layer": -0.024}, "r2SCAN": {"vacuum_step_hafnia_less_silica_eV": -1.259, "slab_gap_eV": 4.039, "highest_filled_state_shares": {"O": 0.91, "Si": 0.0, "Hf": 0.09, "Gd": 0.0, "Ge": 0.0}, "lowest_empty_state_shares": {"O": 0.43, "Si": 0.09, "Hf": 0.13, "Gd": 0.11, "Ge": 0.23}, "threshold_shift_V": -0.74, "largest_force_left_eV_per_angstrom": 1.2, "dopants": {"Gd": {"effective_coordination_number": 4.77, "oxygen_bond_angstrom": 2.259, "share_of_its_oxygens_on_Si": 0.37, "share_of_its_oxygens_on_Hf": 0.68}, "Ge": {"effective_coordination_number": 3.98, "oxygen_bond_angstrom": 1.763, "share_of_its_oxygens_on_Si": 0.53, "share_of_its_oxygens_on_Hf": 0.2}}, "Si_O_Si_bridges": 40, "oxygens_on_one_Si": 16, "O_O_bonds": 0}, "HSE06_on_that_structure": {"slab_gap_eV": 5.098}, "structure_from_the_learned_potentials": {"cell_angstrom": [10.5, 10.5, 29.0], "elements": "O O O O Si O O Si O O O Si O O Si O O Si O O O O O O O O O O Si O Si O Si O O Si O Si O O O O Si O Si O O Si O O Si Si Si O O Si O O O O O Si Si O Si Si O Si Si Si O O O O O O O O O O O Hf Hf O Hf Hf O O O O O O O O O O O O O Hf O Hf O Hf O O O Hf O O O O Hf O O O O O Hf O Hf O Hf Hf Hf Hf Hf Hf Hf Hf O O O Hf Hf O O Hf O O O Hf O Hf O Gd O O O Gd O O O O Ge O Ge Ge O Ge O O O Gd Gd O", "tags": "1011110101001111001100110100100110001000100101010101011100000001010010011121111122212121112221212222221212111222111122121121111121221222222211121111111111111111111111", "positions_angstrom": [[1.334, 1.808, 10.16], [8.316, 8.392, 5.579], [0.85, 6.685, 15.016], [0.357, 0.088, 12.0], [1.198, 1.473, 11.764], [8.799, 1.323, 10.978], [6.318, 6.711, 5.4], [4.65, 3.815, 10.486], [1.421, 1.264, 5.654], [6.461, 0.649, 10.364], [6.534, 1.057, 6.079], [5.37, 5.598, 6.092], [4.042, 10.354, 10.529], [4.594, 2.313, 9.833], [10.102, 6.518, 11.364], [0.232, 2.672, 12.259], [9.181, 1.003, 5.721], [1.27, 0.757, 8.951], [9.526, 6.059, 12.758], [7.615, 9.927, 12.451], [0.269, 9.429, 5.855], [5.67, 9.144, 5.887], [5.953, 4.037, 11.446], [3.245, 6.86, 9.877], [2.613, 5.385, 7.695], [2.77, 6.494, 12.982], [7.86, 4.992, 8.257], [8.038, 2.604, 7.437], [2.293, 7.108, 14.433], [3.978, 0.631, 5.855], [2.709, 4.539, 6.311], [9.12, 6.25, 10.101], [3.434, 10.175, 12.013], [3.137, 3.019, 6.608], [5.168, 0.045, 8.153], [8.206, 8.943, 8.479], [1.103, 9.78, 9.624], [0.126, 0.5, 6.238], [1.202, 4.577, 5.719], [2.591, 0.856, 8.024], [2.662, 1.112, 12.389], [9.595, 8.329, 7.901], [6.825, 8.054, 6.162], [4.625, 4.823, 9.255], [2.78, 1.459, 6.524], [3.338, 4.285, 11.384], [8.992, 4.563, 5.917], [7.548, 8.072, 15.976], [10.44, 6.802, 5.927], [8.361, 3.449, 12.598], [10.389, 5.257, 6.4], [0.903, 9.303, 11.16], [3.793, 6.082, 8.536], [0.964, 5.702, 10.968], [9.403, 3.67, 10.092], [7.809, 0.041, 10.955], [3.939, 5.173, 5.423], [8.042, 10.459, 7.914], [7.034, 8.044, 7.791], [0.086, 0.824, 7.85], [4.993, 6.322, 7.493], [9.786, 8.22, 6.285], [7.77, 4.099, 6.907], [8.222, 9.225, 10.074], [9.235, 4.966, 9.126], [5.036, 0.751, 9.639], [6.305, 4.276, 6.249], [5.329, 0.082, 6.53], [9.284, 2.799, 11.447], [7.97, 1.132, 6.802], [10.423, 5.112, 8.034], [2.351, 8.981, 11.793], [4.978, 5.794, 17.815], [7.466, 5.234, 17.855], [5.809, 6.998, 23.545], [9.962, 7.013, 19.983], [4.635, 3.697, 19.832], [7.169, 3.384, 19.502], [4.723, 10.458, 19.943], [4.705, 8.765, 17.956], [8.571, 1.746, 21.783], [1.851, 8.743, 23.172], [4.438, 10.494, 22.072], [4.32, 3.644, 16.362], [9.685, 3.496, 22.072], [6.071, 5.286, 19.448], [5.85, 5.241, 21.589], [7.73, 1.975, 17.113], [2.288, 1.767, 17.969], [7.247, 7.017, 19.716], [8.251, 6.992, 23.598], [2.999, 10.494, 23.596], [3.322, 5.244, 21.784], [9.863, 3.123, 19.653], [0.558, 6.996, 23.544], [2.312, 8.758, 14.598], [5.809, 3.494, 23.547], [0.601, 8.742, 21.587], [2.999, 3.494, 23.6], [1.851, 5.244, 23.172], [8.25, 10.493, 23.596], [7.103, 8.743, 23.173], [2.434, 5.275, 17.987], [1.851, 1.742, 23.172], [1.974, 7.109, 19.683], [0.599, 5.244, 21.585], [10.088, 0.044, 19.919], [0.736, 8.832, 19.457], [4.658, 7.009, 19.95], [3.322, 1.745, 21.783], [8.573, 8.743, 21.783], [8.571, 5.245, 21.782], [8.749, 6.918, 18.299], [6.201, 10.347, 15.02], [2.076, 10.418, 19.694], [7.368, 8.41, 17.558], [8.25, 3.495, 23.599], [5.849, 1.736, 21.59], [3.433, 7.108, 18.277], [0.599, 1.735, 21.588], [3.423, 3.461, 18.21], [7.252, 10.435, 19.45], [7.102, 1.742, 23.174], [6.161, 8.774, 19.412], [3.481, 0.002, 18.206], [0.977, 5.308, 19.479], [0.903, 1.646, 19.551], [8.67, 3.651, 18.103], [4.436, 3.495, 22.076], [6.237, 1.566, 19.556], [2.999, 6.993, 23.597], [5.85, 8.742, 21.589], [1.895, 3.503, 19.754], [9.688, 10.495, 22.07], [7.102, 5.244, 23.174], [3.322, 8.744, 21.782], [0.559, 3.496, 23.541], [4.437, 6.996, 22.073], [5.809, 10.495, 23.545], [0.558, 10.494, 23.544], [8.548, 1.315, 14.376], [4.431, 9.073, 15.017], [10.089, 8.392, 17.837], [9.688, 6.994, 22.07], [8.528, 9.091, 15.081], [9.397, 5.326, 14.674], [4.454, 9.705, 13.15], [10.024, 5.266, 18.082], [5.796, 2.673, 13.956], [5.415, 1.773, 15.855], [3.864, 0.112, 16.11], [4.908, 1.656, 18.059], [9.556, 3.43, 16.087], [7.016, 5.079, 14.218], [9.144, 1.702, 15.985], [10.368, 0.588, 16.45], [6.69, 3.801, 13.029], [2.637, 5.898, 11.313], [6.102, 7.734, 15.328], [7.678, 10.332, 14.114], [10.417, 8.097, 11.39], [8.574, 6.804, 16.063], [2.146, 8.826, 17.671], [0.497, 9.022, 15.993], [5.34, 5.478, 15.687], [3.632, 6.9, 15.428]]}, "structure_after_r2SCAN": {"cell_angstrom": [10.5, 10.5, 29.0], "elements": "O O O O Si O O Si O O O Si O O Si O O Si O O O O O O O O O O Si O Si O Si O O Si O Si O O O O Si O Si O O Si O O Si Si Si O O Si O O O O O Si Si O Si Si O Si Si Si O O O O O O O O O O O Hf Hf O Hf Hf O O O O O O O O O O O O O Hf O Hf O Hf O O O Hf O O O O Hf O O O O O Hf O Hf O Hf Hf Hf Hf Hf Hf Hf Hf O O O Hf Hf O O Hf O O O Hf O Hf O Gd O O O Gd O O O O Ge O Ge Ge O Ge O O O Gd Gd O", "tags": "1011110101001111001100110100100110001000100101010101011100000001010010011121111122212121112221212222221212111222111122121121111121221222222211121111111111111111111111", "positions_angstrom": [[1.346, 1.803, 10.158], [8.316, 8.392, 5.579], [0.724, 6.591, 14.807], [0.495, 0.077, 12.062], [1.29, 1.48, 11.766], [8.924, 1.264, 10.99], [6.318, 6.711, 5.4], [4.592, 3.774, 10.449], [1.421, 1.264, 5.654], [6.606, 0.856, 10.179], [6.534, 1.057, 6.079], [5.37, 5.598, 6.092], [4.27, 10.343, 10.56], [4.546, 2.3, 9.76], [10.015, 6.551, 11.385], [0.313, 2.679, 12.246], [9.181, 1.003, 5.721], [1.27, 0.757, 8.951], [9.255, 6.13, 12.685], [7.424, 9.981, 12.327], [0.269, 9.429, 5.855], [5.67, 9.144, 5.887], [5.855, 3.962, 11.456], [3.159, 6.812, 9.871], [2.613, 5.385, 7.695], [2.821, 6.409, 12.942], [7.86, 4.992, 8.257], [8.038, 2.604, 7.437], [2.163, 7.052, 14.301], [3.978, 0.631, 5.855], [2.709, 4.539, 6.311], [9.134, 6.273, 10.063], [3.537, 10.166, 11.97], [3.137, 3.019, 6.608], [5.168, 0.045, 8.153], [8.206, 8.943, 8.479], [1.082, 9.786, 9.626], [0.126, 0.5, 6.238], [1.202, 4.577, 5.719], [2.591, 0.856, 8.024], [2.786, 1.136, 12.324], [9.595, 8.329, 7.901], [6.825, 8.054, 6.162], [4.634, 4.838, 9.271], [2.78, 1.459, 6.524], [3.236, 4.188, 11.308], [8.992, 4.563, 5.917], [7.312, 8.155, 15.49], [10.44, 6.802, 5.927], [8.42, 3.457, 12.478], [10.389, 5.257, 6.4], [0.967, 9.297, 11.164], [3.793, 6.082, 8.536], [0.872, 5.659, 11.161], [9.455, 3.641, 10.035], [7.812, 0.084, 10.89], [3.939, 5.173, 5.423], [8.042, 10.459, 7.914], [7.034, 8.044, 7.791], [0.086, 0.824, 7.85], [4.993, 6.322, 7.493], [9.786, 8.22, 6.285], [7.77, 4.099, 6.907], [8.212, 9.231, 10.063], [9.235, 4.966, 9.126], [5.119, 0.793, 9.603], [6.305, 4.276, 6.249], [5.329, 0.082, 6.53], [9.389, 2.766, 11.387], [7.97, 1.132, 6.802], [10.423, 5.112, 8.034], [2.463, 8.98, 11.671], [4.491, 5.554, 17.502], [7.062, 5.281, 17.322], [5.506, 7.037, 22.99], [9.64, 7.064, 19.458], [4.331, 3.673, 19.364], [6.866, 3.48, 19.119], [4.434, 10.493, 19.374], [4.418, 8.798, 17.306], [8.269, 1.786, 21.228], [1.549, 8.782, 22.617], [4.135, 10.534, 21.518], [3.916, 3.706, 15.742], [9.382, 3.536, 21.517], [5.763, 5.292, 19.007], [5.547, 5.28, 21.034], [7.502, 1.984, 16.986], [2.075, 1.848, 17.478], [6.911, 7.044, 19.21], [7.948, 7.032, 23.043], [2.696, 10.533, 23.041], [3.02, 5.284, 21.229], [9.592, 3.283, 19.219], [0.255, 7.035, 22.989], [2.152, 8.697, 14.323], [5.506, 3.533, 22.992], [0.298, 8.782, 21.032], [2.696, 3.533, 23.045], [1.548, 5.283, 22.617], [7.947, 10.533, 23.041], [6.801, 8.782, 22.618], [2.02, 5.334, 17.438], [1.549, 1.781, 22.617], [1.634, 7.131, 19.149], [0.297, 5.284, 21.031], [9.781, 0.074, 19.407], [0.43, 8.885, 18.946], [4.344, 7.124, 19.388], [3.019, 1.785, 21.228], [8.271, 8.783, 21.228], [8.268, 5.284, 21.227], [8.419, 6.988, 17.822], [6.06, 10.262, 15.2], [1.75, 10.512, 19.194], [7.063, 8.43, 17.086], [7.947, 3.535, 23.044], [5.547, 1.775, 21.035], [3.074, 7.114, 17.755], [0.296, 1.774, 21.033], [3.137, 3.607, 17.713], [6.939, 10.434, 18.996], [6.799, 1.782, 22.619], [5.838, 8.804, 18.876], [3.161, 0.108, 17.74], [0.626, 5.333, 18.941], [0.585, 1.673, 18.956], [8.336, 3.75, 17.739], [4.134, 3.534, 21.521], [5.989, 1.608, 18.992], [2.696, 7.033, 23.042], [5.547, 8.781, 21.034], [1.583, 3.555, 19.168], [9.385, 10.534, 21.516], [6.799, 5.283, 22.619], [3.019, 8.783, 21.228], [0.256, 3.535, 22.987], [4.134, 7.035, 21.518], [5.507, 10.534, 22.99], [0.255, 10.534, 22.989], [8.514, 1.278, 14.305], [4.224, 9.008, 14.988], [9.793, 8.392, 17.331], [9.385, 7.034, 21.516], [8.327, 9.183, 14.704], [9.36, 5.252, 14.564], [4.484, 9.732, 13.159], [9.647, 5.354, 17.55], [6.164, 1.855, 13.358], [4.842, 1.802, 15.254], [3.409, 0.197, 15.667], [4.667, 1.733, 17.5], [9.425, 3.343, 15.953], [6.797, 4.474, 14.292], [8.947, 1.639, 15.942], [10.234, 0.666, 16.558], [6.74, 3.459, 12.87], [2.578, 5.822, 11.294], [5.89, 7.682, 14.855], [7.306, 10.578, 13.953], [10.476, 8.099, 11.435], [8.277, 6.828, 15.619], [1.85, 8.897, 17.254], [0.224, 9.16, 15.557], [5.269, 5.479, 15.49], [3.426, 6.933, 15.395]]}, "run_times": ["melt and quench of 2 cells with the learned potential PET-MAD, 64 runs (166 atoms): 2,104 to 4,694 s each on 4 vCPUs (AMD EPYC, Intel Xeon).", "r²SCAN relaxation in VASP, 128 runs (166 atoms): 551 to 18,823 s each on 16 vCPUs (AMD EPYC, Intel Xeon).", "HSE06 single point in VASP, 4 runs (166 atoms): 1,430 to 2,333 s each on 16 vCPUs (AMD EPYC, Intel Xeon)."]}